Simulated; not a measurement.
{"formula": "Tl2Cd3Cl8", "space_group": "C2/m", "property": "relaxed structure and formation energy", "method": {"name": "r²SCAN+rVV10", "program": "our DFT code"}, "notes": ["A learned potential took the relaxation's first steps, and DFT finished it. No distortion of lower symmetry was looked for, except any that an order of spins or orbitals brings, so the crystal may be unstable against one.", "The values with spin–orbit coupling rest on a further run, with no atom moved. All the others leave it out. In our tests on six compounds, our DFT code and VASP differed by 0.01 eV per atom on average in the coupling's effect on the formation energy.", "The hull is built from a list of measured and predicted phases of these elements, in the same method. Most of those were relaxed by a learned potential and then loosely by DFT, which in a few left the potential's cell as it was.", "Without spin–orbit coupling, which lowers free atoms of Tl, Pb, Bi and Po, the cohesive energy is too high.", "A label such as Cd1 counts that element's sites, in the structure's order.", "The formation energy is relative to hcp Tl, hcp Cd and Cl₂ molecules.", "Our list of phases has no other structure of this formula, so none was compared.", "Without spin–orbit coupling, the gap in r²SCAN+rVV10 of a halide of Tl or Pb is typically about 10% too narrow.", "With spin–orbit coupling a gap in r²SCAN+rVV10 is usually too narrow, so it needn't be nearer the real one than the gap without."], "structure": {"cell": {"a": 15.243, "b": 7.735, "c": 6.749, "beta": 107.56}, "sites": [["Tl", "4i", 0.2661, 0, 0.8337], ["Cd", "2a", 0, 0, 0], ["Cd", "4h", 0, 0.2589, 0.5], ["Cl", "4i", 0.0999, 0, 0.4017], ["Cl", "4i", 0.3891, 0, 0.5457], ["Cl", "8j", 0.0981, 0.2356, 0.8915]], "relaxed_in": "r²SCAN+rVV10", "before_relaxation": {"source": "a calculated one from the Alexandria database", "space_group": "C2/m", "cell": {"a": 15.474, "b": 7.983, "c": 6.901, "beta": 108.16}, "sites": [["Tl", "4i", 0.2716, 0, 0.834], ["Cd", "2a", 0, 0, 0], ["Cd", "4h", 0, 0.2583, 0.5], ["Cl", "4i", 0.0982, 0, 0.4026], ["Cl", "4i", 0.3915, 0, 0.5429], ["Cl", "8j", 0.0991, 0.2288, 0.8901]]}}, "values": {"formation_energy_eV_per_atom": -1.35, "energy_above_hull_meV_per_atom": 42, "cohesive_energy_eV_per_atom": 2.83, "band_gap_eV": 3.93, "gap_is_direct": false, "least_direct_gap_eV": 4.07, "density_g_per_cm3": 4.51, "volume_Å3_per_atom": 29.18, "magnetic_order": "none", "formation_energy_with_spin_orbit_eV_per_atom": -1.32, "band_gap_with_spin_orbit_eV": 3.8, "least_direct_gap_with_spin_orbit_eV": 3.93, "dimensions_of_bonding": 3, "is_polar": false, "nearest_neighbours_Å": {"Cd–Cl": 2.6, "Tl–Cl": 3.08}, "neighbours": {"Tl": "6 Cl at 3.08 to 3.26 Å [TlCl₆ trigonal prism]", "Cd1": "6 Cl (4 at 2.60 and 2 at 2.68 Å) [CdCl₆ octahedron, angles 85 to 95°]", "Cd2": "6 Cl (2 at 2.60, 2 at 2.62 and 2 at 2.72 Å) [CdCl₆ octahedron, angles 84 to 97°]", "Cl1": "3 Cd (1 at 2.68 and 2 at 2.72 Å) and 1 Tl at 3.23 Å", "Cl2": "2 Cd at 2.60 Å (92° apart) and 1 Tl at 3.08 Å", "Cl3": "2 Cd at 2.60 and 2.62 Å (97° apart) and 2 Tl at 3.10 and 3.26 Å"}, "shortest_distances_of_other_pairs_Å": {"Cd–Cd": 3.73}, "lowest_mixture_of_other_formulas": [{"formula": "TlCdCl3", "space_group": "Pnma", "share_of_atoms": 0.769, "formation_energy_eV_per_atom": -1.38, "structure_is_from": "the Materials Project"}, {"formula": "CdCl2", "space_group": "R-3m", "share_of_atoms": 0.231, "formation_energy_eV_per_atom": -1.429, "structure_is_from": "the Materials Project"}], "energy_above_that_mixture_meV_per_atom": 42}, "notes_on_the_results": {"notes": ["Through its 6 Cl, Tl shares edges with 2 Tl and 3 Cd, and corners with 7 Cd. Through its 6 Cl, Cd1 shares edges with 2 Tl and 4 Cd, and corners with 6 Tl. Through its 6 Cl, Cd2 shares edges with 2 Tl and 4 Cd, and corners with 4 Tl.", "The relaxed crystal is itself among the listed phases, one from Alexandria.", "No moments survive from a start with parallel spins.", "The band gap is indirect, from a point near k = (0.95, 0.38, −0.06) to the zone-boundary point k = (1, 0, 0). The least direct gap lies at the zone-boundary point k = (1, 0, 0). Here k is in the reciprocal axes of the conventional cell."], "on_the_method": {"known_error": "On compounds with a large volume per atom in our tests, it missed measured formation enthalpies by 0.06 eV per atom and volumes by 1.7% on average. Its competing phases and elements may have used any of our builds. Put on one zero, their energies agreed within 0.13 meV per atom in nine of ten, but about one magnetic run in fifty ended in another state."}}, "run_times": {"relaxation_and_ground_state": ["The learned potential PET-MAD, first guess at the structure, which DFT may not use (13 atoms): 12 s on 4 vCPUs (AMD EPYC).", "Our DFT code, r²SCAN+rVV10 single point, 2 runs (13 atoms): 9 s (24 k-points) and 53 s (30 k-points, spin-polarised) on 4 vCPUs (Intel Xeon).", "Our DFT code, r²SCAN+rVV10 relaxation, 2 runs (13 atoms): 12 s (30 k-points, 7 steps) and 13 s (120 k-points, 2 steps) on 16 vCPUs (Intel Xeon).", "Our DFT code, r²SCAN+rVV10 single point with band energies, 2 runs (13 atoms, 30 k-points): 8 s (bands at 24 k-points) and 26 s (bands at 79 k-points) on 16 vCPUs (Intel Xeon).", "Our DFT code, r²SCAN+rVV10 single point with band energies (13 atoms, 30 k-points, bands at 15 k-points): 15 s on 4 vCPUs (Intel Xeon).", "Our DFT code, r²SCAN+rVV10+SOC single point with band energies, 2 runs (13 atoms, 24 k-points): 22 s (bands at 11 k-points) and 27 s (with a search for the band edges over many further k-points) on 16 vCPUs (Intel Xeon).", "Together these used 35 vCPU-minutes."]}}